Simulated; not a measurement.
{"formula": "Be2(BO3)(OH)", "space_group": "Pbca", "property": "Seebeck coefficient against doping and temperature", "of": {"carriers": "electrons"}, "method": {"name": "Boltzmann equation at a constant relaxation time, on HSE06's bands with spin–orbit coupling, as our own script fitted them to its levels and r²SCAN's", "program": "The DFT code and BoltzTraP2 26.3.1", "known_error": "In our only tests with gaps over 1 eV in r²SCAN, on three oxides and TiCoSb, whose gaps reach 2.2 eV, it fell short of all 14 measured coefficients, typically by a third. Our checks add no k-points between the lines that a note describes, so a value can occasionally be off by several times what they show, above all where many bands cross near an edge, as in a supercell."}, "notes": ["Each mass is that of one parabolic band with as many electrons and the same conductivity or Seebeck coefficient.", "The values without an axis are for grains of all orientations side by side.", "While one sign of carrier conducts, the coefficient depends on how the relaxation time changes with energy, and not on its length. The second set of values has scattering in proportion to the density of states, which in doped crystals missed measurements by more, nearly always falling short, and sometimes had the wrong sign.", "The highest power factor is sought among the dopings of 10¹⁷ to 10²¹ per cm³ that give the coefficient the carriers' own sign, and leave the Fermi level within 0.5 eV of the gap.", "Doping only moves the Fermi level in the static crystal's bands, which is crude at 10²¹ per cm³. Phonon drag and polarons are left out, and whether the crystal can be so doped or so heated isn't calculated.", "The remaining notes are on the crystal's structure and ground state.", "The gap in r²SCAN is typically 20 to 30% too narrow, by our tests."], "caution": "Some of these results are doubtful; see the notes after them.", "values": {"net_doping_per_cm3": [1e+18, 1e+19, 1e+20, 1e+21], "seebeck_coefficient_microvolt_per_K": {"300 K": [-416, -225, -74, null], "600 K": [-507, -311, -135, null], "900 K": [-562, -365, -180, null]}, "seebeck_coefficient_with_scattering_by_density_of_states_microvolt_per_K": {"300 K": [-371, -183, -49, null], "600 K": [-460, -266, -97, null], "900 K": [-513, -317, -138, null]}, "seebeck_coefficient_by_axis_microvolt_per_K": {"a": {"300 K": [-417, -225, -75, null], "600 K": [-508, -312, -135, null], "900 K": [-561, -364, -178, null]}, "b": {"300 K": [-416, -224, -72, null], "600 K": [-506, -310, -134, null], "900 K": [-562, -366, -182, null]}, "c": {"300 K": [-416, -225, -74, null], "600 K": [-508, -312, -136, null], "900 K": [-563, -366, -181, null]}}, "conductivity_over_relaxation_time_1e18_per_ohm_m_s": {"300 K": [0.051, 0.5, 4.9, null], "600 K": [0.05, 0.49, 4.8, null], "900 K": [0.049, 0.49, 4.8, null]}, "conductivity_over_relaxation_time_by_axis_1e18_per_ohm_m_s": {"a": {"300 K": [0.048, 0.48, 4.7, null], "600 K": [0.048, 0.48, 4.7, null], "900 K": [0.047, 0.47, 4.6, null]}, "b": {"300 K": [0.052, 0.52, 5.0, null], "600 K": [0.051, 0.51, 4.9, null], "900 K": [0.05, 0.5, 4.9, null]}, "c": {"300 K": [0.051, 0.51, 5.0, null], "600 K": [0.05, 0.5, 4.9, null], "900 K": [0.05, 0.5, 4.9, null]}}, "fermi_level_above_the_conduction_band_bottom_eV": {"300 K": [-0.06, 0.01, 0.14, null], "600 K": [-0.17, -0.05, 0.12, null], "900 K": [-0.31, -0.13, 0.09, null]}, "conductivity_mass_in_electron_masses": {"300 K": [0.56, 0.56, 0.57, null], "600 K": [0.57, 0.57, 0.58, null], "900 K": [0.58, 0.58, 0.59, null]}, "seebeck_mass_in_electron_masses": {"300 K": [0.55, 0.55, 0.55, null], "600 K": [0.56, 0.56, 0.57, null], "900 K": [0.57, 0.57, 0.58, null]}, "highest_power_factor_over_relaxation_time_1e10_W_per_m_K2_s": {"300 K": 3.1, "600 K": null, "900 K": 17}, "doping_at_that_power_factor_per_cm3": {"300 K": 4e+19, "600 K": null, "900 K": 3e+20}, "seebeck_coefficient_at_that_power_factor_microvolt_per_K": {"300 K": -130, "600 K": null, "900 K": -115}, "gap_of_these_bands_eV": 7.77}, "structure": {"cell": {"a": 4.426, "b": 9.762, "c": 12.139}, "sites": [["Be", "8c", 0.2227, 0.2365, 0.068], ["Be", "8c", 0.24, 0.0015, 0.1889], ["H", "8c", 0.0396, 0.186, 0.7237], ["B", "8c", 0.2267, 0.1057, 0.3933], ["O", "8c", 0.0825, 0.6, 0.1026], ["O", "8c", 0.1173, 0.687, 0.4658], ["O", "8c", 0.1187, 0.5368, 0.3125], ["O", "8c", 0.2051, 0.1618, 0.6746]], "relaxed_in": "r²SCAN", "starting_structure": "a calculated one from the Materials Project"}, "ground_state": {"method": "r²SCAN", "program": "dft", "energy_above_hull_meV_per_atom": 0, "magnetic_order": "none"}, "notes_on_the_results": {"notes": ["The bands are r²SCAN's, corrected by a fit to HSE06's own levels at 36 k-points. Near the edges the fit misses a point that is left out of it by about 1 meV, on average.", "The bands have a gap of 7.77 eV, against a gap of 6.54 eV in r²SCAN with spin–orbit coupling.", "The sums count the calculated bands' states within 1.2 eV of the band edges, with BoltzTraP2's limit on the Fermi function's argument (fd._FD_XMAX) set to 60. For the second set, our script finds the mean squared velocity at each energy in bins of 0.005 meV, on up to eight randomly shifted k-meshes.", "BoltzTraP2 interpolated the bands from 217 k-points that symmetry leaves distinct, and misses further points near the edges by about 2 meV. The crystal's lattice planes lie up to 12.1 Å apart, so each k-point near a band edge was put on a line of 12 across the zone, at right angles to those planes. As a check, the sums were repeated with lines of half as many, and with a Fourier series that is smoother from one line to the next, each time with other random shifts. That changes the given tables of Seebeck coefficients and conductivities by 3% or less, with a coefficient's size taken as at least 86 μV/K and at most 500. Any that it changes by over 5%, or doesn't give, is null, as is an axis's coefficient wherever its conductivity is. So is any mass or power factor that rests on one, or itself changes by over 10%, or whose best doping isn't settled.", "A null Seebeck coefficient at one doping is where the Fermi level would lie over 0.5 eV beyond the gap, which wasn't calculated."]}, "run_times": {"this_property": ["r²SCAN+SOC single point with band energies, 4 runs (64 atoms, 20 k-points): from 42 s (bands at 6 k-points) to 2.1 min (bands at 49 k-points) on 16 vCPUs (Intel Xeon), summing to 5.6 min.", "Gaussian-process model of a hybrid's correction to the bands, 3 runs: 1 to 2 s each on 4 vCPUs (Intel Xeon), summing to 4 s.", "HSE06+SOC single point with band energies, 5 runs (64 atoms, 8 k-points, bands at 6 k-points, light settings): 2.2 to 5.3 min each on 32 vCPUs, summing to 17 min.", "r²SCAN+SOC single point with band energies, 3 runs (64 atoms, 20 k-points, bands at 48 k-points): 2.4 to 4.7 min each on 16 vCPUs (Intel Xeon), summing to 11 min.", "BoltzTraP2, band interpolation and Boltzmann transport, 3 runs (64 atoms, 28 bands): from 30 s (160 irreducible k-points) to 35 s (217 irreducible k-points) on 4 vCPUs (AMD EPYC), summing to 97 s.", "Together these used 13 vCPU-hours."]}}